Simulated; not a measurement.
{"formula": "Rb2Mn3S4", "space_group": "Ibam", "property": "orbital make-up of the electronic states", "method": {"name": "r²SCAN+rVV10, with Löwdin's projections of the states", "program": "our DFT code", "known_error": "In our tests on 61 crystals, our DFT code and VASP agreed within 0.05 eV on a centre and 1 point on a share nine times in ten, but another choice of orbitals often changes a share by 10 to 60% of itself, and typically moves a centre by 0.1 eV, or by 0.3 for an early metal's d and 0.7 for a metal's p."}, "notes": ["Our DFT code projects the states on free atoms' orbitals, made orthogonal by Löwdin's method, and our own script averages over energy, so counts and shares are approximate.", "A shell's centre is the mean energy of the middle 80% of its filled states, over all its element's atoms, and its marks are the means around their 10% and 90% points. Its count includes its share of the bonds, so a formally empty shell has one too.", "Energies are from the valence-band top, and states are counted down to −12 eV, or −17 for Rb 4p and S 3p. A shell may have gaps between its marks, so its centre is a mean and needn't be a level. Weight in a distant band can pull a mark far out, and the centre too.", "The shares of the highest filled and the lowest empty state are means over any states that are degenerate with them. Those within 0.3 eV can differ, since a flatter band nearby can outweigh that state.", "The rest of the states lies in shells that aren't named, such as most elements' outer s, or in no orbital, as between the atoms. Most metals' empty p shells aren't projected on, so their neighbours' counts and shares take in part of that weight.", "These states are calculated without spin–orbit coupling, which would split Rb 4p.", "The remaining notes are on the crystal's structure and ground state.", "Without a U, the gap in r²SCAN+rVV10 of a compound with moments on an open d shell can be several times too narrow.", "r²SCAN+rVV10 can choose the wrong magnetic order, or give one to a crystal that really has none."], "caution": "The crystal's structure or ground state is in some doubt; see the notes after the results.", "structure": {"cell": {"a": 5.724, "b": 11.17, "c": 13.526}, "sites": [["Rb", "8j", 0.2331, 0.3797, 0], ["Mn", "4a", 0, 0, 0.25], ["Mn", "8g", 0, 0.2626, 0.25], ["S", "16k", 0.2268, 0.1325, 0.1485]], "relaxed_in": "r²SCAN+rVV10", "starting_structure": "a calculated one from the Materials Project"}, "values": {"filled_shells": {"Rb 4p": {"electrons_per_atom": 6.0, "centre_eV": -11.0, "lower_mark_eV": -11.2, "upper_mark_eV": -10.9}, "Mn 3d": {"electrons_per_atom": 5.4, "centre_eV": -2.46, "lower_mark_eV": -4.0, "upper_mark_eV": -0.6}, "S 3p": {"electrons_per_atom": 5.1, "centre_eV": -2.78, "lower_mark_eV": -4.4, "upper_mark_eV": -0.7}}, "shares_within_0.3_eV_of_the_valence_band_top_percent": {"S 3p": 52, "Mn 3d": 44, "the rest": 4}, "shares_within_0.3_eV_of_the_conduction_band_bottom_percent": {"Mn 3d": 76, "S 3p": 5, "the rest": 19}, "shares_of_the_highest_filled_state_percent": {"S 3p": 55, "Mn 3d": 41, "the rest": 4}, "shares_of_the_lowest_empty_state_percent": {"Mn 3d": 65, "S 3p": 6, "the rest": 29}}, "ground_state": {"method": "r²SCAN+rVV10", "program": "our DFT code", "energy_above_hull_meV_per_atom": 0, "magnetic_order": "antiferromagnetic"}, "notes_on_the_results": {"notes": ["The highest energy at which Rb 4p holds most of the states is −10.79 eV, and the next band begins 5.95 eV above that.", "The remaining notes are on the crystal's structure and ground state.", "Only estimates put some other structures of this formula higher, so one may still be lower. They rest partly on a stored DFT result in our DFT code's r²SCAN, shifted by a fit to the scale of our DFT code's r²SCAN+rVV10, and partly on a structure that a learned potential relaxed, and DFT didn't."]}, "run_times": {"this_property": ["Our DFT code, r²SCAN+rVV10 single point with density of states (18 atoms, 5×5×5 k-mesh, 11×11×11 k-mesh for the density of states, spin-polarised): 4.6 min on 16 vCPUs (AMD EPYC)."]}}